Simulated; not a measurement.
{"title": "SiF₄(g) → SiF₃* + F*, at two neighbouring top atoms (bare Si and bare Si) on otherwise H-covered 4H-SiC(0001)", "sort": "dissociative adsorption", "process": "epitaxy on 4H-SiC from the vapour, or its doping, pretreatment or contamination", "equation": "SiF₄(g) → SiF₃* + F*", "surface": "H-covered 4H-SiC(0001): the face that ends in Si. Each dangling bond bears H, except at the reacting site. The site is two neighbouring top atoms (Si and Si), which are bare. What it costs to uncover a site isn't counted. In the equation, * marks a group on the surface.", "molecules": ["silicon tetrafluoride"], "series": [{"series": "dissociative adsorption, as the reaction changes (crystal: 4H-SiC; face: (0001); cover of the other sites: H; at two neighbouring top atoms (bare Si and bare Si))", "what_changes": "the reaction", "here": "SiF₄(g) → SiF₃* + F*"}, {"series": "dissociative adsorption, as the face changes (reaction: SiF₄(g) → SiF₃* + F*; crystal: 4H-SiC; cover of the other sites: H)", "what_changes": "the face", "here": "(0001), at two neighbouring top atoms (bare Si and bare Si)"}], "method": {"slab": "The slab has 8 atomic layers, and was built at the bulk's r²SCAN+rVV10 lattice constants. Its lowest two layers are held, as is the underside's ending of H. The top's reconstruction and cover were chosen, and weren't tested against others. For this record DFT relaxed all but the 36 held atoms of the slab's 118 (Si₄₈C₄₈H₂₂), in a periodic cell of 10.65 by 10.65 Å at 120° (0.98 nm²) that is 27.5 Å high.", "dft": "Plane-wave PAW DFT in our DFT code, with a cutoff of 570 eV (around which the plane waves fade out), a 2×2 mesh of k-points shifted from Γ by 0.5 and 0.5 of a step, Gaussian smearing of 0.02 eV and a dipole correction. Each gas is one molecule in a box, at the same cutoff. Structures were converged on r²SCAN+rVV10's own forces, to 0.03 eV/Å unless a doubt says otherwise, by our optimiser, in which a learned potential only chooses the next point. Each energy is then a single point with a search for lower electronic states, magnetic ones included. The values in HSE06-D3(BJ), rev-vdW-DF2, RPBE and ωB97M-V are such single points on r²SCAN+rVV10's structures, and not those methods' own minima or saddles. RPBE has no dispersion term, so can put a state that dispersion binds, as it does a large adsorbed molecule, far too high.", "search": "Paths were searched with the potential PET-MAD (PET-MAD-S 1.6, learned from r²SCAN without spin), with D3(BJ) added. From 2 choices of reacting atoms it relaxed 284 poses with the bonds half made, tried to climb from 2 of them to saddles, and drove the bonds from 78 other starts, and found 17 paths, repeats included. 3 of the lowest paths were then tried in DFT. A path, or another reaction altogether, may exist.", "zero_point_terms": "They are harmonic, from the vibrations of 17 atoms at and around the reacting bonds, with all the others held. Each is for r²SCAN+rVV10's own states, and needn't suit a method whose value is between others.", "warnings": "The optimiser's points go through the program's interface for dynamics, which can warn of a trajectory's energy whenever the search jumps to an unrelated structure. A real change of electronic state at a given structure shows against its single point, and is then listed as a doubt."}, "known_errors": ["This sort of step missed our check against measurements. Against 3 measured activation energies of hydrides' and HCl's sticking on Si(001) and Ge(001), with zero-point terms added and the lowest of our mechanisms for each, r²SCAN+rVV10 was off by 0.33 eV on average (98% of their mean size), and too low in each. On the same structures the error was 0.26 eV (77%) in HSE06-D3(BJ), 0.21 eV (62%) in rev-vdW-DF2, 0.19 eV (57%) in RPBE. An apparent activation energy of sticking is only a rough measure of the saddle's energy from the gas.", "In 94 random steps of this kind, a second search with two to four times the tries found a path more than 0.1 eV lower, or one with no barrier, in 6, where barriers averaged 1.0 eV. Six slower ones hadn't ended, and neither search can find a mechanism that wasn't among its routes.", "On our structures, mostly of non-metals, VASP's single points repeated 133 of r²SCAN+rVV10's barriers to 0.008 eV on average (1% of their mean size), and 159 reaction energies to 0.012 eV (1%). A finer k-mesh moved such values by under 0.01 eV on average (under 1%), and by 0.17 eV at most.", "Energies are electronic ones, extrapolated to no smearing, with no zero-point, thermal or entropy terms and no spin–orbit coupling. They hold for this slab and coverage, and the slab's size wasn't varied for this case."], "doubts": ["Some of these results are doubtful; see the notes after them."], "reacting_bonds": {"where_the_product's_search_began": "SiF₃ goes to a surface Si atom and F to the other", "bonds_to_form": ["Si119–Si5", "F120–Si1"], "bonds_to_break": ["Si119–F120"]}, "outcome": "No path for this step was found, so the barrier is unknown. One search ended thus: “The path has a hump, at which no saddle was found.” The product is the lowest that a separate search with the potential found, relaxed by DFT.", "values": [{"quantity": "barrier", "definition": "No path was found.", "eV": null}, {"quantity": "reaction energy", "definition": "The energy of the surface after the step less that of the reactants apart. It's negative where the step releases energy.", "eV": {"r²SCAN+rVV10": -2.87, "HSE06-D3(BJ)": -3.12, "rev-vdW-DF2": -2.87, "RPBE": -2.11, "ωB97M-V": -3.3}, "agreement": "The slab's 4 methods with dispersion agree on the sign, and span 0.43 eV, or 15% of r²SCAN+rVV10's value. RPBE, without dispersion, has the same sign as r²SCAN+rVV10.", "zero_point_term_to_add_eV": {"r²SCAN+rVV10": 0.04}}], "states": {"about": "All of these are r²SCAN+rVV10's, unless a key names another method. An atom's number is its place in the cell, and a bonded neighbour is any atom within about 1.3 times the sum of the covalent radii, which at a saddle can be a mere contact. Energies count from the surface before the step, with any arriving gas far away. Atoms' moments are Hirshfeld's. A slab's gap and edges are those of the whole thin slab at its k-points, surface states and underside included, so they aren't the material's own. Those points omit Γ, so they can overstate even the slab's gap, and serve only to compare states. Where a molecule has no bound empty level, its LUMO is a state of its box. The dipole is the whole cell's, and is positive where its positive end is on top.", "in_order": [{"state": "the surface before the step", "is": "a minimum", "bonded_neighbours_Å": {"Si1": "C23 1.88, C15 1.88, C13 1.88", "Si5": "C19 1.88, C15 1.88, C18 1.88"}, "bader_charges_e": {"Si1": 2.16, "Si5": 2.16}, "moments_muB": {"cell": -2.0, "Si1": -0.61, "Si5": -0.61, "C15": -0.11}, "gap_eV": {"r²SCAN+rVV10": 1.67, "HSE06-D3(BJ)": 2.09}, "band_edges_from_the_vacuum_eV": {"r²SCAN+rVV10": {"highest_filled": -5.28, "lowest_empty": -3.61}, "HSE06-D3(BJ)": {"highest_filled": -5.52, "lowest_empty": -3.43}}, "dipole_e_Å": -1.01}, {"state": "the arriving gas", "is": "a molecule of SiF₄", "lengths_Å": {"Si119–F120": 1.56}, "bonded_neighbours_Å": {"Si119": "F123 1.56, F122 1.56, F121 1.56, F120 1.56", "F120": "Si119 1.56"}, "bader_charges_e": {"Si119": 3.4, "F120": -0.85}, "homo_lumo_gap_eV": {"r²SCAN+rVV10": 10.54, "HSE06-D3(BJ)": 11.55}}, {"state": "the surface after the step", "is": "a minimum", "energy_eV": -2.87, "lengths_Å": {"Si119–Si5": 2.41, "F120–Si1": 1.6, "Si119–F120": 3.21}, "bonded_neighbours_Å": {"Si1": "F120 1.60, C23 1.86, C13 1.86, C15 1.87", "Si5": "C19 1.89, C18 1.89, C15 1.89, Si119 2.41", "Si119": "F122 1.58, F123 1.58, F121 1.58, Si5 2.41", "F120": "Si1 1.60"}, "bader_charges_e": {"Si1": 3.04, "Si5": 2.38, "Si119": 2.31, "F120": -0.88, "sum over the atoms from the gas": -1.16}, "gap_eV": {"r²SCAN+rVV10": 3.1, "HSE06-D3(BJ)": 3.71}, "band_edges_from_the_vacuum_eV": {"r²SCAN+rVV10": {"highest_filled": -6.8, "lowest_empty": -3.7}, "HSE06-D3(BJ)": {"highest_filled": -7.22, "lowest_empty": -3.51}}, "dipole_e_Å": -1.33}]}, "structures": {"about": "Positions in Å of the reacting groups and the atoms that hold them, with the vacuum along +z. The slab is periodic in its plane, so two bonded atoms may be printed a cell apart. The minima and saddles are r²SCAN+rVV10's.", "the surface before the step": "Si1 1.78 0.00 15.22; Si5 1.78 3.08 15.22; C13 3.56 0.00 14.63; C15 0.88 1.54 14.63; C18 3.56 3.07 14.63; C19 0.88 4.62 14.62; C23 0.88 -1.55 14.62", "the surface after the step": "Si1 1.78 -0.01 15.21; Si5 1.77 3.08 15.29; C13 3.55 0.00 14.62; C15 0.89 1.53 14.65; C18 3.55 3.07 14.65; C19 0.89 4.61 14.65; C23 0.89 -1.53 14.63; Si119 1.76 3.09 17.70; F120 1.81 0.00 16.81; F121 1.37 4.51 18.29; F122 0.72 2.09 18.34; F123 3.17 2.74 18.31"}, "notes_on_the_results": {"doubts": ["One of the potential's lowest adsorbed complexes reacted as DFT relaxed it, by this step or another, so there may be a way with no barrier, or a deeper well before the saddle.", "The program warned of the electronic state or energy of the surface before the step (changed order)."]}, "run_times": ["relaxations with the learned potential PET-MAD and D3(BJ) (118 atoms): 30 s on 8 vCPUs (Intel Xeon).", "r²SCAN+rVV10 relaxation in our DFT code, with the learned potential PET-MAD choosing the steps, 10 runs (118 to 123 atoms): 116 to 2,031 s each on 16 vCPUs (AMD EPYC, AMD EPYC 9755, Intel Xeon).", "r²SCAN+rVV10 single point in our DFT code, with a search for lower electronic states, 10 runs (118 to 123 atoms): 101 to 765 s each on 16 vCPUs (AMD EPYC, Intel Xeon).", "search for the step's paths with the learned potential PET-MAD and D3(BJ), 2 runs (123 atoms): 5,173 to 12,828 s each on 16 vCPUs (AMD EPYC).", "r²SCAN+rVV10 relaxation of a molecule in our DFT code, with the learned potential PET-MAD choosing the steps (5 atoms): 40 s on 8 vCPUs (Intel Xeon).", "r²SCAN+rVV10 single point of a molecule in our DFT code, with a search for lower electronic states (5 atoms): 40 s on 8 vCPUs (Intel Xeon).", "r²SCAN+rVV10 search for saddles and their ends in our DFT code, with the learned potential PET-MAD choosing the steps, 2 runs (123 atoms): 8,798 to 42,225 s each on 16 vCPUs (AMD EPYC, Intel Xeon).", "search for the lowest product with the learned potential PET-MAD and D3(BJ) (123 atoms): 386 s on 16 vCPUs (AMD EPYC).", "rev-vdW-DF2 single point of a molecule in our DFT code, with a search for lower electronic states (5 atoms): 17 s on 8 vCPUs (Intel Xeon).", "RPBE single point of a molecule in our DFT code, with a search for lower electronic states (5 atoms): 15 s on 8 vCPUs (AMD EPYC 9755).", "HSE06-D3(BJ) single point of a molecule in our DFT code, with a search for lower electronic states (5 atoms): 32 s on 8 vCPUs (AMD EPYC 9755).", "ωB97M-V single point of a molecule in our DFT code, with a search for lower electronic states (5 atoms): 100 s on 8 vCPUs (AMD EPYC 9755).", "rev-vdW-DF2 single point in our DFT code, with a search for lower electronic states, 2 runs (118 to 123 atoms): 75 to 168 s each on 16 vCPUs (AMD EPYC).", "RPBE single point in our DFT code, with a search for lower electronic states, 2 runs (118 to 123 atoms): 46 to 112 s each on 16 vCPUs (AMD EPYC).", "HSE06-D3(BJ) single point in our DFT code, with a search for lower electronic states, 2 runs (118 to 123 atoms): 786 to 856 s each on 16 vCPUs (Intel Xeon).", "ωB97M-V single point in our DFT code, with a search for lower electronic states, 2 runs (118 to 123 atoms): 1,219 to 1,804 s each on 16 vCPUs (AMD EPYC).", "r²SCAN+rVV10 force constants by finite differences in our DFT code, 2 runs (118 to 123 atoms): 2,040 to 2,210 s each on 16 vCPUs (AMD EPYC, Intel Xeon).", "r²SCAN+rVV10 force constants by finite differences in our DFT code (5 atoms): 202 s on 8 vCPUs (AMD EPYC 9755)."]}